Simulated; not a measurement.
{"series": "Nb through openings in monolayer 1T-TiS₂", "what_changes": "the opening", "about": "These values are gathered from the members' own records, and the series may have further members that aren't given here. A pair of members is compared in the methods that have both. The methods disagree on it if two put it in opposite orders, each by more than any stated margin, and it's otherwise too close to tell if one is within that margin. Signs are counted likewise. A percentage is null where the mean size is within the margin. Agreement between methods doesn't show that they're right.", "quantities": [{"quantity": "the barrier for one neutral atom to pass through, from where it lands on the upper face (0 where it falls into the opening; a low one can hide a deep trap, as it leaves out the energy to get away), in eV", "methods_and_checks": ["Plane-wave PAW DFT in our DFT code, on a neutral, free-standing sheet. r²SCAN+rVV10 (in TaS₂ and NbS₂, rev-vdW-DF2) relaxed the minima and paths, which the learned potential PET-MAD-S 1.6 proposed, and the other functionals are single points at its structures. The barriers are unchecked, as we found no measured one for a metal's passage through a known opening. Against related measurements, mostly on supported sheets or bulk crystals, r²SCAN+rVV10 missed two of our marks. Taking a top under the free atom's energy plus 0.3 eV as passable, it gave 4 of 5 reported outcomes (3 of them inferred with DFT's help), but not the only one that was blocked, Au at bilayer silica. For K on graphene it gave a binding 46% (0.46 eV) stronger, and a height just over 7% lower, than those on graphite, against marks of 25% and 7%. It met our marks on 6 bond lengths in graphene's holes (1.2% off on average; 4 are EXAFS fits of N-doped carbon powders) and on adatoms' sites and magnetism (5 of 6 right, but not Co's site). The search can miss a lower path or minimum. A second one, with other random starts and twice the effort, moved 5 of 58 random cases' barriers by over 0.1 eV: one down by 0.4 eV (53%), and four up by 8 to 14%. Another learned potential led DFT to a barrier over 0.1 eV lower in 2 of 27 (by 4 to 5%), and to such a deeper minimum in 1 of 28 (by 7% of its binding). Cells about twice as large moved 10 barriers by 0.05 eV on average (1.5% of their mean, but 45% of the smallest), and their binding energies by up to 7%, though the cases that depend most on the k-mesh weren't among them. In 4 cases VASP, on the same structures, differed by up to 0.02 eV in the barrier (at most 8%) and up to 0.13 eV in the binding energy (29% of that one)."]}, {"quantity": "the atom's binding energy in the deepest minimum that was found at the opening with the sheet's atoms in their places, from the free atom (positive where it binds), in eV", "methods_and_checks": ["Plane-wave PAW DFT in our DFT code, on a neutral, free-standing sheet. r²SCAN+rVV10 (in TaS₂ and NbS₂, rev-vdW-DF2) relaxed the minima and paths, which the learned potential PET-MAD-S 1.6 proposed, and the other functionals are single points at its structures. The barriers are unchecked, as we found no measured one for a metal's passage through a known opening. Against related measurements, mostly on supported sheets or bulk crystals, r²SCAN+rVV10 missed two of our marks. Taking a top under the free atom's energy plus 0.3 eV as passable, it gave 4 of 5 reported outcomes (3 of them inferred with DFT's help), but not the only one that was blocked, Au at bilayer silica. For K on graphene it gave a binding 46% (0.46 eV) stronger, and a height just over 7% lower, than those on graphite, against marks of 25% and 7%. It met our marks on 6 bond lengths in graphene's holes (1.2% off on average; 4 are EXAFS fits of N-doped carbon powders) and on adatoms' sites and magnetism (5 of 6 right, but not Co's site). The search can miss a lower path or minimum. A second one, with other random starts and twice the effort, moved 5 of 58 random cases' barriers by over 0.1 eV: one down by 0.4 eV (53%), and four up by 8 to 14%. Another learned potential led DFT to a barrier over 0.1 eV lower in 2 of 27 (by 4 to 5%), and to such a deeper minimum in 1 of 28 (by 7% of its binding). Cells about twice as large moved 10 barriers by 0.05 eV on average (1.5% of their mean, but 45% of the smallest), and their binding energies by up to 7%, though the cases that depend most on the k-mesh weren't among them. In 4 cases VASP, on the same structures, differed by up to 0.02 eV in the barrier (at most 8%) and up to 0.13 eV in the binding energy (29% of that one)."], "members": [{"member": "no defect", "note": "In r²SCAN+rVV10 a minimum with an atom of the sheet out of its place lies 0.05 eV deeper.", "r²SCAN+rVV10": 6.16, "HSE06+rVV10": 5.94, "rev-vdW-DF2": 6.84, "RPBE": 5.98}, {"member": "one S vacancy in the upper face", "note": "In r²SCAN+rVV10 a minimum with an atom of the sheet out of its place lies 0.09 eV deeper. In r²SCAN+rVV10 a minimum away from the opening lies 0.11 eV deeper.", "r²SCAN+rVV10": 5.5, "HSE06+rVV10": 5.38, "rev-vdW-DF2": 6.21, "RPBE": 5.29}]}]}